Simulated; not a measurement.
{"formula": "AuAsS", "space_group": "Pca2_1", "property": "point defect", "of": {"defect": "O on S's site"}, "method": {"name": "r²SCAN+rVV10 supercell at one k-point, searched from several starting structures in PBEsol, corrected for its size, and set against HSE06's band edges", "program": "VASP 6.6.1, with our DFT code for the band edges and the permittivity, and pydefect 0.10.1 for the correction", "known_error": "This sort of defect wasn't checked systematically, but donors' levels deeper than 0.1 eV were 0.4 eV from measured ones on average, and anion vacancies' 0.6 eV; formation energies were 0.5 eV off for Schottky and Frenkel pairs, nearly all in halides, and a like calculation of neutral oxygen vacancies was 0.8 eV off."}, "notes": ["Charges from +2 to −2 were calculated, in a supercell of 48 atoms whose images lie 11.3 Å apart. There, at one mean-value k-point, away from Γ, VASP relaxed 16 defect structures with PBEsol, and then, with r²SCAN+rVV10, the best at each charge that the defect held. A relaxation stops, often at its first step in the second functional, once it is predicted to gain under 4 meV more in the first or 8 meV in the second, and that gain is counted. One that runs out of steps may have up to 50 meV left. The size correction (after Kumagai and Oba) uses a static permittivity of 9 to 21 by axis.", "O₂ is taken as no richer than at 1000 K and 1 bar, and all else is at 0 K."], "caution": "Some of these results are doubtful; see the notes after them.", "values": {"host_band_gap_eV": 0.84, "stable_charges": [0], "transition_levels": [], "formation_energy_with_fermi_level_at_valence_band_top_eV": {"0": 1.23, "-1": 2.49, "-2": 3.16}, "formation_energy_with_fermi_level_in_mid_gap_eV": 1.23, "growth_for_these_energies": {"favours_the_defect": "most", "chemical_potentials_from_elements_at_0_K_eV": {"O": -2.15, "S": -0.29}, "in_equilibrium_with": ["the phases into which the crystal would decompose, in its place", "elemental Au", "solid As₄S₄ from the Materials Project", "solid Au₂As₃ (structure by analogy)", "solid As₂O₃ from the Materials Project"]}}, "structure": {"cell": {"a": 7.948, "b": 5.825, "c": 5.666}, "sites": [["Au", "4a", 0.0016, 0.2494, 0], ["As", "4a", 0.0988, 0.1393, 0.4011], ["S", "4a", 0.0871, 0.6406, 0.1033]], "relaxed_in": "r²SCAN+rVV10", "starting_structure": "a calculated one from the Alexandria database"}, "ground_state": {"method": "r²SCAN+rVV10", "program": "our DFT code", "energy_above_hull_meV_per_atom": 5, "magnetic_order": "none"}, "notes_on_the_results": {"notes": ["Aligned by the mean electrostatic potential, HSE06's valence-band top lies 0.20 eV below r²SCAN+rVV10's, and its conduction-band bottom 0.14 eV above r²SCAN+rVV10's, whose gap is 0.51 eV with the supercell's settings. These values leave out spin–orbit coupling, which hardly changes the ground state's gap. Unless it is said below, a deep level stays put while those edges move, so its depth changes by that edge's shift.", "The defect is neutral at every Fermi level, with no level in the gap. No negative state was found to be stable in the gap (though the crossing (0/−2) lies only 0.12 eV inside the conduction band).", "At a charge of 0, it has 1 As at 1.81 Å and 2 Au at 2.29 Å, where S had 1 As at 2.27 Å and 2 Au at 2.44 Å, and lies 0.6 Å off the site.", "At a charge of −2 it or the atoms near it can rearrange, but the best such structure that was found misses being stable by 0.25 eV where it comes nearest: it has 1 As at 1.76 Å and 1 Au at 2.18 Å, where S had 1 As at 2.27 Å and 2 Au at 2.44 Å (of which 1 Au is now 3.29 Å away), and lies 0.5 Å off the site, and one As atom has moved 0.8 Å towards the defect's site.", "These energies put the crystal 5 meV per atom above its competing phases of other formulas, which is within the functional's error, so it is taken as level with them, which narrows the chemical potentials' range or fixes them.", "At a charge of −1, where it isn't stable, the last carriers may be the band's own, which only so small a cell holds near the defect. An electron that might trap itself beside it wasn't sought. Only the nearest neighbours are listed, so longer bonds may be left out.", "The remaining notes are on the crystal's structure and ground state.", "At its size, the gap in r²SCAN+rVV10 is typically 20 to 40% too narrow, by our tests, and can be under half the real one."]}, "run_times": {"this_property": ["Our DFT code, r²SCAN single point, 2 runs (12 atoms): 13 s (36 k-points) and 23 s (150 k-points) on 4 vCPUs (AMD EPYC).", "Our DFT code, r²SCAN single point with band energies (12 atoms, 96 k-points, bands at 116 k-points): 12 s on 16 vCPUs (AMD EPYC).", "Our DFT code, r²SCAN single point with band energies, 6 runs (12 atoms): from 18 s (96 k-points, bands at 10 k-points) to 25 s (96 k-points, bands at 22 k-points) on 4 vCPUs (AMD EPYC), summing to 2.0 min.", "Our DFT code, HSE06 single point with band energies (12 atoms, 64 k-points, bands at 4 k-points): 2.4 min on 16 vCPUs (AMD EPYC).", "Our DFT code, r²SCAN DFPT Γ-point phonons, permittivity and Born charges with their ground state (12 atoms, 96 k-points, further k-points of its own for the field's response): 2.0 min on 16 vCPUs (AMD EPYC).", "pydefect, finite-size charge corrections, 15 runs: 1 to 2 s each on 4 vCPUs (AMD EPYC), summing to 24 s.", "Its runs, timed or not, include those on the perfect crystal, and any on an element, but not those behind its hull of competing phases."]}}